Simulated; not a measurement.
{"formula": "Ra2MgAs2", "space_group": "Ibam", "property": "electric field gradients and quadrupole couplings", "method": {"name": "r²SCAN+rVV10", "program": "dft", "known_error": "In our tests on 74 crystals, 83 quadrupole couplings of various elements lay typically 10% from the measured ones, and within 25% four times in five, though small ones can be far off."}, "notes": ["The gradients are for atoms at rest. Vzz is the tensor's principal value of largest size. A coupling is the size of eQVzz/h, for the isotope's tabulated quadrupole moment Q (Stone, IAEA, INDC(NDS)-0833, 2021).", "We haven't compared a gradient at Ra with measurement, so the known error doesn't cover it.", "The values leave out spin–orbit coupling.", "The remaining notes are on the crystal's structure and ground state.", "Nearly all the compounds of Ra from which the hull is built are copies of like elements' compounds, so a missing competing phase is likelier than usual."], "caution": "Some of these results are doubtful; see the notes after them.", "structure": {"cell": {"a": 7.274, "b": 13.795, "c": 6.738}, "sites": [["Ra", "8j", 0.1769, 0.3565, 0], ["Mg", "4a", 0, 0, 0.25], ["As", "8j", 0.2051, 0.1073, 0]], "relaxed_in": "r²SCAN+rVV10", "starting_structure": "a guess, made by putting other elements into another crystal's structure, with its cell estimated from like compounds, by learned potentials and a fit to DFT's volumes"}, "values": {"sites": {"Ra": {"Vzz_1e21_V_per_m2": -13.4, "asymmetry": 0.04}, "Mg": {"Vzz_1e21_V_per_m2": -0.37, "asymmetry": 0.61, "isotope": "25Mg", "quadrupole_coupling_size_MHz": 1.79, "highest_NQR_line_MHz": 0.505}, "As": {"Vzz_1e21_V_per_m2": 2.19, "asymmetry": 0.88, "Vzz_axis": "at 41° to its shortest bond (to Mg)", "isotope": "75As", "quadrupole_coupling_size_MHz": 16.5, "highest_NQR_line_MHz": 9.24}}}, "ground_state": {"method": "r²SCAN+rVV10", "program": "dft", "energy_above_hull_meV_per_atom": 0, "magnetic_order": "none"}, "notes_on_the_results": {"notes": ["By Löwdin's projections, As's p orbital along the axis of Vzz holds 1.44 electrons, and the two across it 1.43 each on average. These counts move charge from anions to cations, so they compare only between sites with like neighbours, and to about 0.03 electron. In our tests an imbalance of under 0.2 electron followed the gradient poorly.", "Where the asymmetry is near 1, Vzz's sign and axis say little.", "The remaining notes are on the crystal's structure and ground state.", "At its size, the gap in r²SCAN+rVV10 is typically 20 to 40% too narrow, by our tests, and can be under half the real one."]}, "run_times": {"this_property": ["r²SCAN+rVV10 single point with electric field gradients (10 atoms, 135 k-points): 61 s on 4 vCPUs (Intel Xeon).", "r²SCAN+rVV10 single point (10 atoms, 135 k-points): 60 s on 4 vCPUs (Intel Xeon).", "Together these used 8.1 vCPU-minutes."]}}